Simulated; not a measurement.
{"formula": "AuGaO2", "space_group": "R-3m", "property": "Seebeck coefficient against doping and temperature", "of": {"carriers": "electrons"}, "method": {"name": "Boltzmann equation at a constant relaxation time, on HSE06's bands with spin–orbit coupling, as our own script fitted them to its levels and r²SCAN's", "program": "The DFT code and BoltzTraP2 26.3.1", "known_error": "In our tests on 16 doped crystals with gaps under 1 eV in r²SCAN, it missed 66 measured coefficients by 20 μV/K in the median, and nine in ten by under 70."}, "notes": ["BoltzTraP2 interpolated the bands from 604 k-points that symmetry leaves distinct, and misses further points near the edges by about 1 meV.", "Each mass is that of one parabolic band with as many electrons and the same conductivity or Seebeck coefficient. Those are of the electrons alone, and count the undoped crystal's own among them.", "The values without an axis are for grains of all orientations side by side.", "While one sign of carrier conducts, the coefficient depends on how the relaxation time changes with energy, and not on its length. The second set of values has scattering in proportion to the density of states, which in doped crystals missed measurements by more, nearly always falling short, and sometimes had the wrong sign.", "The highest power factor is sought among the dopings of 10¹⁷ to 10²¹ per cm³ that give the coefficient the carriers' own sign, and leave the Fermi level within 0.5 eV of the gap.", "Doping only moves the Fermi level in the static crystal's bands, which is crude at 10²¹ per cm³. Phonon drag and polarons are left out, and whether the crystal can be so doped or so heated isn't calculated."], "caution": "Some of these results are doubtful; see the notes after them.", "values": {"net_doping_per_cm3": [1e+18, 1e+19, 1e+20, 1e+21], "seebeck_coefficient_microvolt_per_K": {"300 K": [-389, -200, -62, null], "600 K": [-479, -284, -115, null], "900 K": [-438, -336, -156, null]}, "seebeck_coefficient_with_scattering_by_density_of_states_microvolt_per_K": {"300 K": [-339, -157, -38, null], "600 K": [-430, -237, -78, null], "900 K": [-467, -286, -111, null]}, "seebeck_coefficient_by_axis_microvolt_per_K": {"a": {"300 K": [-388, -199, -61, null], "600 K": [-478, -282, -112, null], "900 K": [-376, -332, -152, null]}, "c": {"300 K": [-390, -200, -63, null], "600 K": [-482, -286, -117, null], "900 K": [-512, -340, -160, null]}}, "conductivity_over_relaxation_time_1e18_per_ohm_m_s": {"300 K": [0.065, 0.65, 6.1, null], "600 K": [0.063, 0.63, 6.0, null], "900 K": [0.071, 0.61, 5.9, null]}, "conductivity_over_relaxation_time_by_axis_1e18_per_ohm_m_s": {"a": {"300 K": [0.052, 0.51, 4.8, null], "600 K": [0.05, 0.49, 4.7, null], "900 K": [0.058, 0.47, 4.5, null]}, "c": {"300 K": [0.092, 0.91, 8.9, null], "600 K": [0.09, 0.9, 8.8, null], "900 K": [0.097, 0.88, 8.7, null]}}, "undoped_seebeck_coefficient_microvolt_per_K": {"600 K": 64, "900 K": 19}, "undoped_seebeck_coefficient_with_scattering_by_density_of_states_microvolt_per_K": {"600 K": -685, "900 K": -490}, "undoped_seebeck_coefficient_by_axis_microvolt_per_K": {"a": {"600 K": 331, "900 K": 226}, "c": {"600 K": -580, "900 K": -444}}, "undoped_conductivity_over_relaxation_time_1e18_per_ohm_m_s": {"600 K": 0.00087, "900 K": 0.034}, "undoped_conductivity_over_relaxation_time_by_axis_1e18_per_ohm_m_s": {"a": {"600 K": 0.00092, "900 K": 0.035}, "c": {"600 K": 0.00077, "900 K": 0.031}}, "undoped_carriers_of_each_sign_per_cm3": {"600 K": 7100000000000000.0, "900 K": 3.1e+17}, "fermi_level_above_the_conduction_band_bottom_eV": {"300 K": [-0.05, 0.02, 0.17, null], "600 K": [-0.16, -0.03, 0.16, null], "900 K": [-0.28, -0.1, 0.13, null]}, "conductivity_mass_in_electron_masses": {"300 K": [0.43, 0.44, 0.46, null], "600 K": [0.45, 0.45, 0.47, null], "900 K": [0.46, 0.46, 0.48, null]}, "seebeck_mass_in_electron_masses": {"300 K": [0.44, 0.44, 0.45, null], "600 K": [0.45, 0.45, 0.46, null], "900 K": [0.46, 0.46, 0.46, null]}, "highest_power_factor_over_relaxation_time_1e10_W_per_m_K2_s": {"300 K": 2.9, "600 K": 8.0, "900 K": 15}, "doping_at_that_power_factor_per_cm3": {"300 K": 3e+19, "600 K": 7e+19, "900 K": 1e+20}, "seebeck_coefficient_at_that_power_factor_microvolt_per_K": {"300 K": -134, "600 K": -134, "900 K": -133}, "gap_of_these_bands_eV": 0.94}, "structure": {"cell": {"a": 3.003, "c": 18.48}, "sites": [["Au", "3a", 0, 0, 0], ["Ga", "3b", 0, 0, 0.5], ["O", "6c", 0, 0, 0.1132]], "relaxed_in": "r²SCAN", "starting_structure": "a calculated one from the Open Quantum Materials Database"}, "ground_state": {"method": "r²SCAN", "program": "dft", "energy_above_hull_meV_per_atom": 3, "magnetic_order": "none"}, "notes_on_the_results": {"notes": ["The bands are r²SCAN's, corrected by a fit to HSE06's own levels at 73 k-points. Near the edges the fit misses a point that is left out of it by about 1 meV, on average.", "The bands have a gap of 0.94 eV, against a gap of 0.19 eV in r²SCAN with spin–orbit coupling.", "Within 0.3 eV of their bottom, the conduction bands have minima at Γ (one valley).", "The undoped crystal's own electrons and holes change the coefficient by 10 μV/K or more up to 10¹⁸ per cm³ at 900 K, and the second set's often at heavier doping and lower temperature too. Those values hang on the gap, and on giving electrons and holes the same relaxation time.", "The undoped values hang on the gap, and the coefficient above all on the assumption that electrons and holes have the same relaxation time. At 600 and 900 K the two sets disagree even in its sign, so the bands alone don't settle it. At 600 K they hold only for a perfect crystal, since a real one's defects can outnumber so few carriers. At 300 K the gap is too wide for the sums to give them.", "A null Seebeck coefficient at one doping is where the Fermi level would lie over 0.5 eV beyond the gap, which wasn't calculated.", "The remaining notes are on the crystal's structure and ground state.", "In r²SCAN, a gap as narrow as this crystal's is often half the real one, or less."]}, "run_times": {"this_property": ["r²SCAN+SOC single point with band energies, 6 runs (4 atoms, 400 k-points): from 12 s (bands at 86 k-points) to 26 s (bands at 28 k-points) on 4 vCPUs, summing to 2.0 min.", "r²SCAN+SOC single point with band energies, 2 runs (4 atoms, 400 k-points): 9 s (bands at 255 k-points) and 12 s (bands at 195 k-points) on 16 vCPUs (AMD EPYC).", "Gaussian-process model of a hybrid's correction to the bands, 3 runs: 1 to 2 s each on 4 vCPUs, summing to 4 s.", "HSE06+SOC single point with band energies, 2 runs (4 atoms, 196 k-points, light settings): 29 s (bands at 20 k-points) and 37 s (bands at 25 k-points) on 16 vCPUs (AMD EPYC).", "BoltzTraP2, band interpolation and Boltzmann transport (4 atoms, 2 bands, 604 irreducible k-points): 46 s on 4 vCPUs (AMD EPYC).", "BoltzTraP2, band interpolation and search for valleys (4 atoms, 2 bands, 604 irreducible k-points): 39 s on 4 vCPUs (Intel Xeon).", "Together these used 37 vCPU-minutes."]}}